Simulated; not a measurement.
{"film": "amorphous In–Ga–Zn oxide (In:Ga:Zn = 3:2:1)", "defect": "one added H", "method": "Plane-wave PAW DFT in VASP 6.6.1, with the potentials In_d, Ga_d_GW, Zn, O and H, at 450 eV, in a periodic amorphous cell of about 72 metal atoms, made self-consistent at the one k-point (¼, ¼, ¼). Each run begins with a rough one in PBEsol, which in a charged cell gives a BRMIX warning, as it starts from neutral atoms. Every run is a single point at a structure that r²SCAN relaxed in our DFT code, in a cell that a learned potential had quenched. A defect's structure is a minimum from a search about one site. It needn't be the lowest there, nor its charge the stable one. The cell has one defect for about 100 O, and a uniform background cancels any charge. Its O are matched to the perfect film's by the least movement, which also names any vacant site, and a distance from the defect is from the nearest of that site and its H. r²SCAN and LAK are meta-GGAs, and HSE06 is a screened hybrid. A quadrupole coupling, as NMR sees it, is C_Q = eQV_zz/h, where V_zz is the largest principal value in size of the electric field gradient at the nucleus, with the atoms at rest and no spin. η is that tensor's asymmetry, from 0 to 1, and near 1 the sign of C_Q means little. Q is 2.85783 for ²H, −25.58 for ¹⁷O, 772 for ¹¹⁵In, 107 for ⁷¹Ga and 122 for ⁶⁷Zn, in mb (Pyykkö, Mol. Phys. 116, 1328, 2018), the last good to 8%. The cores are frozen, so their polarisation is left out. The atoms described are any H, any hydroxyl's O, the nearest metal to any H on metal and, where electrons are trapped, the nearby metal or pair of metals whose spheres gain most s electrons in r²SCAN. Beside an H, those must also match the metals that hold the electrons in our DFT code. If that leaves no O or no metal, the most changed one is added, which is that within 4 Å whose 1s level the defect moves most, up or down. In, Ga and Zn count as bonded to O within 2.65, 2.35 and 2.5 Å, and to H within 2.45, 2.2 and 2.25, and H to O within 1.3.", "film's_making": "The film is modelled by 8 cubic, periodic and stoichiometric cells of 174 atoms, with no surface and no hydrogen of their own. A learned potential cooled each from a melt, at 10 K/ps from 1,900 to 700 K, at no pressure. r²SCAN relaxed the cells to zero pressure, though a cube keeps a shear stress of about 1 GPa, and aged them: it put a vacancy (neutral, and +2) or a proton at each O, or a hydride beside each metal atom, relaxed, undid that and relaxed again, and kept any form that was over 0.04 eV lower with no O–O or metal–metal bond. A wider search can still find lower ones. A sputtered or ALD film isn't made so, and its structure may differ.", "known_errors": "Against PySCF's r²SCAN with all electrons in 11 small molecules, the gradients at In, Ga and Zn were on average 10 to 12% too small with the usual potentials, and 2 to 4% with semicore ones, which free the next s and p shells. With either they were about 4% too small at O, and 3% too large at H. In four cells of amorphous InGaZnO₄, semicore potentials raised In's by 10%, Ga's by 9% and Zn's by 4%. No value here is corrected for that. In five defects' cells with the usual potentials, a cutoff of 600 eV or four k-points moved an element's in r²SCAN by under 1% on average. No larger cell was tried, and no second code has repeated a film.", "lab_check": "Against seven measured couplings of Zn, Ga and O in crystalline oxides and hydroxides, r²SCAN's median miss was 20%, which misses our bar of 15%, LAK's 20% and HSE06's 18%. r²SCAN's were 20 to 26% too small at three Ga, 43% at the one Zn, and up to 17% too large at three O. With semicore potentials, which we tried afterwards, its median miss was 18%. We found none at In or H, or in a film.", "series": "Quadrupole couplings: added H atoms in amorphous In–Ga–Zn oxide (In:Ga:Zn = 3:2:1)", "cell": {"name": "cell 4, site 122", "atoms_with_no_defect": "In36 Ga24 Zn12 O102", "side_Å": 13.03, "film's_density_g/cm³": 6.15}, "charge": "−1", "hydrogen_is": "H on metal", "atoms_within_4_Å_of_the_defect_or_described_below,_by_their_numbers_in_this_cell,_xyz_in_Å": "H 174: 0.00 0.00 0.00; In 0: 1.59 -0.53 -0.78; In 29: -1.81 -0.27 -0.37; O 172: -1.62 1.08 1.29; O 169: 0.12 -0.42 -2.42; O 140: 1.27 -1.00 2.03; O 136: 1.95 1.72 -0.03; In 35: 0.22 2.21 1.47; O 157: -1.64 -1.75 1.25; O 106: 0.95 -2.63 -0.33; In 12: -0.90 -0.51 2.79; O 129: -2.23 1.57 -1.48; Zn 65: -0.83 1.21 -2.85; Ga 41: 1.27 -2.72 1.47; O 122: 0.50 1.11 3.24; O 144: -0.08 3.50 -0.13; O 168: 3.46 -1.12 0.00; O 133: 0.72 2.55 -2.73; O 142: -3.38 -1.33 -1.24; Ga 45: 2.04 2.92 -1.47; O 83: 2.85 -0.57 -2.58; Ga 46: 2.17 0.03 3.29", "about_this_form": ["This form came from a search for H on metal, which usually isn't the lowest at this charge: in r²SCAN a hydroxyl beside a metal–metal bond is often lower."], "nuclei": [{"nucleus": "²H of atom 174", "is": "an H on metal", "neighbours_(and_how_many_O_each_metal_has)": "In at 1.85 Å (5 O), In at 1.87 Å (4 O); nearest O at 2.34 and 2.46 Å", "C_Q_MHz": {"r²SCAN": 0.065, "LAK": 0.067, "HSE06": 0.066}, "η": {"r²SCAN": 0.34, "LAK": 0.34, "HSE06": 0.34}}, {"nucleus": "¹⁷O of atom 140", "is": "the most changed O within 4 Å", "neighbours_(and_how_many_O_each_metal_has)": "Ga at 1.81 Å (4 O), Ga at 1.86 Å (5 O), In at 2.35 Å (6 O)", "from_the_defect_Å": 2.6, "in_the_perfect_film": "Ga at 1.84 Å (4 O), Ga at 1.90 Å (5 O), In at 2.41 Å (6 O), In at 2.51 Å (6 O)", "moved_from_there_Å": 0.19, "in_the_perfect_film_in_r²SCAN": {"C_Q_MHz": -3.24, "η": 0.95}, "C_Q_MHz": {"r²SCAN": -4.48, "LAK": -4.26, "HSE06": -4.64}, "η": {"r²SCAN": 0.59, "LAK": 0.59, "HSE06": 0.6}}, {"nucleus": "¹¹⁵In of atom 0", "is": "the nearest metal to an H on metal", "neighbours": "O at 2.11, 2.20, 2.21, 2.25 and 2.40 Å; H at 1.85 Å; nearest metal Ga at 3.16 Å", "from_the_defect_Å": 1.85, "in_the_perfect_film": "O at 2.07, 2.08, 2.23, 2.25, 2.28 and 2.51 Å; nearest metal Ga at 3.06 Å", "moved_from_there_Å": 0.2, "in_the_perfect_film_in_r²SCAN": {"C_Q_MHz": -322, "η": 0.44}, "C_Q_MHz": {"r²SCAN": -248, "LAK": -248, "HSE06": -258}, "η": {"r²SCAN": 0.68, "LAK": 0.67, "HSE06": 0.68}}], "other_atoms_within_4_Å": {"columns": "the atom (and its neighbours), its distance from the defect in Å, C_Q in MHz in the perfect film in r²SCAN, the same here in r²SCAN, LAK and HSE06, and η here in r²SCAN", "rows": ["In 29 (4 O and 1 H, was 5 O) 1.87 156 304 299 318 0.72", "O 172 (In3Ga) 2.34 2.62 2.68 2.61 2.74 0.45", "O 169 (In2Zn) 2.46 4.49 2.75 2.45 3.02 0.28", "O 136 (In3Ga) 2.60 4.57 4.44 4.27 4.54 0.50", "In 35 (6 O) 2.66 318 357 355 374 0.64", "O 157 (In2Ga) 2.70 4.52 4.59 4.20 4.82 0.33", "O 106 (InGaZn) 2.82 5.19 5.37 5.01 5.56 0.53", "In 12 (6 O) 2.97 234 197 195 208 0.27", "O 129 (In2Zn2) 3.10 2.53 2.84 2.71 2.93 0.29", "Zn 65 (4 O) 3.20 -15.3 -12.9 13.1 -13.3 0.99", "Ga 41 (4 O) 3.34 16.2 18.3 18.3 19.0 0.23", "O 122 (In3Ga) 3.46 2.41 2.40 2.28 2.43 0.04", "O 144 (In3) 3.50 2.15 2.69 2.53 2.82 0.50", "O 168 (In3) 3.63 5.51 5.39 4.91 5.73 0.39", "O 133 (Ga2Zn) 3.80 5.40 5.45 5.16 5.62 0.17", "O 142 (In3) 3.84 5.48 5.85 5.50 6.12 0.13", "Ga 45 (4 O) 3.85 12.0 12.4 12.6 13.0 0.30", "O 83 (In4) 3.89 3.15 2.09 1.87 2.30 0.22", "Ga 46 (5 O) 3.94 16.3 18.8 19.1 19.6 0.37"]}, "run_times": ["r²SCAN ground state, with core levels and field gradients, in VASP, 2 runs (174 to 175 atoms): 403 to 548 s each on 16 vCPUs (AMD EPYC, Intel Xeon).", "LAK ground state, with core levels and field gradients, in VASP (175 atoms): 639 s on 16 vCPUs (Intel Xeon).", "HSE06 ground state, with core levels and field gradients, in VASP (175 atoms): 1,756 s on 16 vCPUs (AMD EPYC)."]}